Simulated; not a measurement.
{"fragment": "I", "formula": "I", "covered_by": "N(CH3)2*, 5 in the cell, or 3.7 a nm²", "face": "Mo₃Si(110)", "about": "Part of a network of reactions for the thermal atomic layer deposition of Mo3Si on itself. The slab was cut from the crystal at rev-vdW-DF2's lattice (a = 4.891 Å), and is 6.7 Å thick, with its lowest 44% of atoms held and Si outermost. In rev-vdW-DF2 it had the lowest surface energy of 15 endings of 5 low-index faces that aren't polar, each in its smallest cell, at chemical potentials midway between those of the film's equilibria with its two neighbouring solids. In rev-vdW-DF2's tests of this slab with Cl, CO and an adatom, a finer k-mesh than the energies' moved an energy of adsorption by up to 0.008 eV (0.5%), a wider cell (where the site was the same) by 0.005 eV (0.3%), and more held layers by 0.05 eV (3.1%), where the percentages are of those energies' mean size.", "method": "Plane-wave PAW DFT in our DFT code. rev-vdW-DF2 made the structures and vibrations, from starts that learned potentials proposed, and r²SCAN+rVV10, optB88-vdW and RPBE are single points on those structures. optB88-vdW is close kin to rev-vdW-DF2, so their agreement shows little. RPBE has no dispersion, so it binds large fragments too weakly, to the slab and to each other. A star marks what is adsorbed. Energies are electronic, with no zero-point energy unless they say so. PET-MAD ran with D3 dispersion. The slab is Mo48Si24, with its lowest 32 atoms held, in a cell of 1.35 nm² by 22.5 Å, with a dipole correction. Its k-mesh is 2×2 shifted for structures and 3×3 shifted for energies, which are extrapolated from a Gaussian smearing of 0.2 eV. Each energy had a search for lower electronic states. rev-vdW-DF2's also tested for a magnet, and the other methods have spin only where it found one. In a bond or a structure the slab's atoms are marked (s) and the layer's (l), and z is from the slab's highest atom under the layer alone. Atoms count as bonded within 1.22 times the sum of their covalent radii plus 0.1 Å, and hollows of different stacking aren't told apart. Wavenumbers are with the slab held still, so by the reduced mass the stretch of a bond to one of its atoms is too low, by up to about half where that atom is much the lighter. The layer is held still too, so the stretch of a heavy atom's bond to one of its light atoms can be several times too low. The layer's copies are spectators, and whatever the equation names is added to them. Every structure has that same count, which stay whole on the slab but are arranged anew, and its energy is taken against the layer alone, as its own search arranged it, which needn't be the lowest way. What is added can squeeze the spectators into the rest of a small cell, which can cost more than on a wide face at this coverage. Only a metal atom that is added, bare or in a complex, may bond to spectators, and not if one of its ligands is their like. Any other bond to one counts as another species, and so as another step. Whether such a layer would form, or last at a process's temperature, isn't tested here.", "the_layer_alone_in_rev-vdW-DF2": {"copies_by_their_bonds": {"N to 1 Mo and 1 Si": 3, "N to 1 Si": 2}}, "known_errors": ["Against 9 binding energies of H, O and small molecules on Ru, Rh and Ir, derived from measurements, the mean absolute error was 0.33 eV (29% of the mean size) in rev-vdW-DF2, 0.49 (43%) in r²SCAN+rVV10, 0.33 (29%) in optB88-vdW and 0.29 (25%) in RPBE. In rev-vdW-DF2, all of them were too strong. RPBE's error is mostly that of NH₃ and two alkanes, which it binds too weakly or not at all. In rev-vdW-DF2, 7 differences between them of over 0.2 eV (0.61 on average) were 25% off, and 100% had the right sign. So rev-vdW-DF2 missed our pass mark (0.2 eV and 25%, with differences under 50% off and 85% right in sign). Trends between faces are barely tested. No measured case had a halogen, a precursor or a large ligand, or was on Mo or a compound.", "That check is of clean faces. Among spectators only two values were checked, water's binding among O on Ru and CO's barrier to burning among O on Rh (with 0.44 of a layer, against the measured 0.5), and the mean absolute error was 0.18 eV (20% of the mean size) in rev-vdW-DF2, 0.33 (37%) in r²SCAN+rVV10, 0.18 (21%) in optB88-vdW and 0.27 (30%) in RPBE. These are too few for a pass.", "A lower arrangement may exist. A fragment that is no step's reactant has seldom had such a start.", "Of 161 random states and tops on covered faces, a search twice as long from another seed found one lower by over 0.1 eV for 29 (18%), by 1.12 eV at most, and only a higher one for 25. It found one for 1 of the 2 that had none.", "In 14 random cases with no spin in the narrower cells, VASP's r²SCAN+rVV10 gave the saddles' heights over their two ends within 0.008 eV of this program's on average (1.0% of their mean size), and 0.04 eV at worst."], "search": "The learned potential PET-MAD relaxed 64 starts, and then 32 changes to the lowest. Another learned potential relaxed the lowest again. DFT relaxed 5 of the proposed structures.", "reaction": "I(g) → I*", "its_energy_eV": {"covered": {"rev-vdW-DF2": -2.51, "r²SCAN+rVV10": -2.53, "optB88-vdW": -2.61, "RPBE": -1.85, "range": "0.76 eV, 32% of their mean size (0.10 eV without RPBE)", "signs": "agree"}, "clean": {"rev-vdW-DF2": -2.56, "r²SCAN+rVV10": -2.55, "optB88-vdW": -2.55, "RPBE": -2.02}}, "rise_from_the_clean_face_eV": {"rev-vdW-DF2": 0.05, "r²SCAN+rVV10": 0.02, "optB88-vdW": -0.06, "RPBE": 0.17, "range": "0.23 eV, of values near zero (0.11 eV without RPBE)", "signs": "differ"}, "in_rev-vdW-DF2": {"bonded": "I to 1 Mo", "bonded_on_the_clean_face": "I to 1 Mo and 1 Si", "bonds_to_the_slab_Å": {"I1–Mo(s)": [2.86]}, "bader_charge_e": -0.46, "work_function_eV": {"the_layer_alone": 3.42, "with_it": 3.95}, "wavenumbers_cm-1": "57 70 103", "to_the_nearest_spectators_Å": ["I1–H(l) 2.87", "I1–C(l) 3.58", "I1–C(l) 3.59"], "structure_Å": "I1 0.00 0.00 2.29; Mo(s) 0.02 0.02 -0.57; H(l) 2.50 1.37 2.69; C(l) -3.25 1.50 2.20; C(l) 2.49 -2.59 2.19"}, "run_times": ["a search for a fragment's layers with the learned potential PET-MAD (162 atoms): 3,865 s on 16 vCPUs (AMD EPYC).", "anneals by molecular dynamics, and relaxations with a learned potential, and not DFT (117 atoms): 123 s on one shared H100.", "relaxations with a learned potential, and not DFT, 2 runs (117 to 118 atoms): 2 s each on one shared H100.", "rev-vdW-DF2 relaxation of a slab in our DFT code, 10 runs (117 to 118 atoms): 98 to 603 s each on 16 vCPUs (AMD EPYC, Intel Xeon).", "rev-vdW-DF2 single point on a slab in our DFT code, with a search for lower electronic states, 4 runs (117 to 118 atoms): 31 to 517 s each on 16 vCPUs (AMD EPYC, Intel Xeon).", "a search for a fragment's poses with the learned potential PET-MAD (73 atoms): 72 s on 16 vCPUs (AMD EPYC).", "a search for a fragment's poses among spectators with the learned potential PET-MAD (118 atoms): 571 s on 16 vCPUs (Intel Xeon).", "r²SCAN+rVV10 single point on a slab in our DFT code, with a search for lower electronic states, 2 runs (117 to 118 atoms): 258 to 651 s each on 16 vCPUs (Intel Xeon).", "optB88-vdW single point on a slab in our DFT code, with a search for lower electronic states, 2 runs (117 to 118 atoms): 50 to 56 s each on 16 vCPUs (AMD EPYC).", "RPBE single point on a slab in our DFT code, with a search for lower electronic states, 2 runs (117 to 118 atoms): 68 to 73 s each on 16 vCPUs (Intel Xeon).", "rev-vdW-DF2 force constants of an adsorbate by finite differences in our DFT code (118 atoms): 238 s on 16 vCPUs (Intel Xeon)."]}